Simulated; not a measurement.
{"material": "amorphous SiO₂/largely crystalline HfO₂ with an oxide layer of 75% Rb and 25% Ta", "family": "dipole layers between amorphous silica and largely crystalline hafnia", "design": {"dopant": "Ta", "codopant": "Rb", "share": 75}, "added_cations_1e14_per_cm2": {"Rb": 5.44, "Ta": 1.81}, "method": "Learned potentials made this structure. NEP89 quenched the two films, and PET-MAD relaxed them, and then, with every mass set to 25 u, melted the middle of the stack at 5000 K, held it at 3200 K for 4.5 ps, cooled it to 1400 K in 9 ps and then to 100 K, and relaxed it. r²SCAN at 500 eV (PAW, Γ point, dipole correction) then relaxed it for up to 12 steps, towards 0.12 eV/Å. Atoms tagged 0 stayed where the potentials put them, and those tagged 2 moved as one body. The undoped stacks' and crystalline oxides' values were calculated beforehand in the DFT code, with the same PAW files. A threshold shift is the vacuum step of a blank, which is the same stack with a layer of HfO₂, less this stack's.", "check_against_measurements": "This method missed its check: for six elements, differences between mean shifts were 0.32 V off, where 0.25 was allowed and predicting no change gives 0.44. That supports a large change's direction, and not its size. The other quantities are unchecked. No measured shift was compared for Rb.", "limits": "There is no silicon channel, gate metal or fixed charge, and the layer was put at the interface by hand. The potentials have no explicit long-range electrostatics. PET-MAD's energies favour large dipoles more than r²SCAN's do, so it probably exaggerates differences between layers. The slab's free faces can set its gap. The melt's height is fixed by an assumed volume for each oxide, which the added thickness mostly repeats.", "note": "This is one small glass. Its step scatters from glass to glass by 0.6 to 1.2 V, depending on the layer, so only the mean of many is a prediction. A state's shares are as the DFT code divides it among the atoms, and another division would give other shares.", "zero_of_the_shifts": "The blank only adds HfO₂ to HfO₂, which should shift nothing, yet its vacuum step lies 0.26 ± 0.05 V from that of the stack with no layer, for an unknown cause. So the zero of these shifts is unsure by about that much, and those from the blank were mostly more negative than the measured ones.", "threshold_shift_of_all_cells_V": {"mean": -1.514, "standard_error": 0.102, "cells": 122, "mean_from_the_stack_with_no_layer": -1.242}, "r2SCAN": {"vacuum_step_hafnia_less_silica_eV": -1.725, "slab_gap_eV": 2.05, "highest_filled_state_shares": {"Si": 0.03, "O": 0.94, "Hf": 0.0, "Ta": 0.0, "Rb": 0.03}, "lowest_empty_state_shares": {"Si": 0.0, "O": 0.4, "Hf": 0.59, "Ta": 0.01, "Rb": 0.0}, "threshold_shift_V": 0.321, "largest_force_left_eV_per_angstrom": 0.118, "dopants": {"Rb": {"effective_coordination_number": 4.6, "oxygen_bond_angstrom": 2.873, "share_of_its_oxygens_on_Si": 0.69, "share_of_its_oxygens_on_Hf": 0.31}, "Ta": {"effective_coordination_number": 4.13, "oxygen_bond_angstrom": 1.877, "share_of_its_oxygens_on_Si": 0.0, "share_of_its_oxygens_on_Hf": 0.43}}, "Si_O_Si_bridges": 46, "oxygens_on_one_Si": 5, "O_O_bonds": 0}, "structure_from_the_learned_potentials": {"cell_angstrom": [10.5, 10.5, 29.0], "elements": "Si O Si O O Si Si O Si O O O O Si O Si O O O O Si O Si O O Si Si Si O O O O Si O O Si O O O Si O O O Si O Si O O O O O O O Si Si O O O O O O O Si Si Si O Si O O Si O O O Hf O O O Hf Hf O Hf O O O O O O O O O O Hf O O O Hf O O O Hf O O O O O Hf O O O Hf O Hf O Hf Hf O Hf O O O O O Hf Hf O Hf Hf O O O Hf O Hf Hf O O Hf O O O Hf O Hf Hf Ta O Ta Rb Rb Rb O O O O O Rb Rb O Rb O", "tags": "0000110001101111111110100001111010101101010011010100110011100000000011001221112122121221222111111121221122212212212212111222111122122112212221111111111111111111", "positions_angstrom": [[4.75, 7.036, 8.415], [2.42, 5.132, 5.669], [0.911, 1.338, 5.934], [9.968, 1.146, 5.165], [8.121, 0.053, 11.48], [7.156, 5.463, 9.064], [4.015, 5.354, 6.047], [6.361, 6.863, 8.625], [9.177, 10.267, 5.598], [10.248, 7.862, 9.679], [5.627, 0.555, 11.7], [8.077, 5.046, 7.768], [3.097, 4.451, 9.976], [4.187, 0.893, 10.803], [5.935, 4.609, 9.677], [0.303, 7.958, 11.228], [4.796, 2.58, 10.75], [10.136, 6.619, 11.879], [4.569, 0.655, 9.172], [2.058, 8.911, 9.11], [1.786, 4.787, 9.138], [4.184, 5.686, 7.656], [3.022, 8.513, 10.35], [8.884, 2.545, 7.88], [4.571, 6.675, 5.258], [6.017, 2.934, 6.022], [1.333, 4.062, 6.262], [6.969, 1.196, 11.138], [1.918, 7.772, 11.377], [8.335, 3.953, 16.574], [3.879, 9.592, 11.082], [9.097, 10.41, 7.238], [9.007, 2.708, 12.662], [2.568, 8.235, 5.278], [2.727, 1.255, 11.32], [8.727, 3.839, 6.906], [10.405, 9.433, 11.749], [7.062, 1.298, 9.514], [7.56, 3.459, 5.817], [9.718, 5.263, 11.014], [10.188, 4.301, 6.269], [9.53, 4.191, 12.24], [1.618, 2.688, 5.428], [0.97, 7.788, 8.63], [1.654, 6.336, 8.678], [9.702, 0.3, 11.224], [4.386, 8.223, 7.354], [10.08, 1.568, 12.209], [6.209, 0.022, 7.274], [9.905, 0.71, 9.675], [0.701, 8.116, 7.096], [10.209, 9.089, 5.077], [0.402, 4.647, 10.076], [4.614, 4.167, 10.631], [6.171, 10.5, 5.644], [0.667, 1.459, 7.534], [8.294, 5.597, 10.276], [4.598, 4.96, 12.001], [4.08, 7.347, 9.847], [5.818, 1.536, 5.182], [7.659, 10.104, 5.068], [1.819, 3.884, 7.784], [4.148, 8.184, 5.732], [5.887, 1.155, 8.383], [1.2, 8.951, 5.792], [4.926, 4.071, 5.629], [9.696, 1.158, 8.124], [5.078, 9.391, 5.142], [8.837, 2.733, 14.271], [7.912, 2.666, 15.657], [1.77, 10.483, 5.804], [5.759, 2.565, 7.592], [3.996, 6.154, 18.19], [4.267, 2.564, 23.508], [0.267, 9.568, 21.92], [6.302, 2.563, 18.093], [8.231, 7.935, 16.545], [5.17, 9.634, 19.825], [6.933, 7.814, 22.405], [7.139, 7.552, 13.719], [4.269, 6.063, 23.507], [3.124, 0.815, 23.93], [9.516, 7.579, 19.555], [5.566, 7.812, 23.878], [6.345, 2.848, 15.285], [0.269, 6.066, 21.919], [5.517, 9.566, 21.921], [1.123, 3.149, 17.99], [0.314, 4.314, 23.874], [8.043, 2.564, 22.116], [8.045, 6.064, 22.114], [4.722, 2.622, 16.5], [6.509, 9.597, 18.182], [4.15, 7.844, 20.072], [4.146, 4.348, 19.912], [5.322, 6.057, 19.766], [7.586, 2.517, 11.9], [0.928, 0.844, 20.085], [8.373, 4.314, 23.927], [0.306, 6.054, 19.844], [5.514, 2.565, 21.921], [3.125, 7.815, 23.929], [9.026, 9.905, 18.754], [3.95, 9.315, 17.942], [0.264, 2.563, 21.917], [9.518, 2.563, 23.504], [3.122, 4.315, 23.932], [6.975, 6.063, 18.4], [5.564, 4.313, 23.877], [9.521, 9.563, 23.508], [1.507, 7.8, 20.297], [9.518, 6.063, 23.505], [0.317, 0.815, 23.877], [7.793, 4.142, 18.552], [1.682, 4.314, 22.404], [2.795, 9.565, 22.117], [7.841, 8.005, 18.568], [5.517, 6.064, 21.92], [6.676, 7.881, 20.25], [5.226, 7.706, 15.936], [1.468, 4.33, 20.286], [8.375, 0.816, 23.932], [4.269, 9.564, 23.506], [6.932, 0.814, 22.406], [6.662, 0.835, 20.194], [0.247, 9.467, 19.695], [2.75, 7.749, 18.589], [6.648, 4.233, 20.249], [2.792, 2.565, 22.119], [2.796, 6.063, 22.118], [5.059, 2.458, 19.866], [5.565, 0.816, 23.879], [1.681, 0.814, 22.402], [2.797, 4.345, 18.25], [3.496, 4.115, 16.303], [8.044, 9.565, 22.124], [1.684, 7.814, 22.403], [4.1, 0.724, 20.145], [8.375, 7.811, 23.931], [0.316, 7.816, 23.876], [6.931, 4.314, 22.403], [9.486, 4.666, 19.416], [7.684, 0.825, 18.344], [0.24, 2.719, 19.669], [6.838, 8.332, 15.306], [1.443, 6.104, 18.18], [4.263, 9.61, 16.081], [6.745, 4.894, 13.41], [10.241, 5.943, 15.842], [3.723, 7.023, 13.477], [1.267, 9.08, 18.098], [2.839, 8.952, 15.262], [8.222, 1.276, 16.429], [8.859, 2.297, 19.058], [6.025, 10.019, 15.147], [2.354, 3.21, 12.865], [0.92, 0.727, 16.348], [3.77, 2.51, 18.278], [6.531, 8.344, 11.17], [3.848, 0.975, 15.897]]}, "structure_after_r2SCAN": {"cell_angstrom": [10.5, 10.5, 29.0], "elements": "Si O Si O O Si Si O Si O O O O Si O Si O O O O Si O Si O O Si Si Si O O O O Si O O Si O O O Si O O O Si O Si O O O O O O O Si Si O O O O O O O Si Si Si O Si O O Si O O O Hf O O O Hf Hf O Hf O O O O O O O O O O Hf O O O Hf O O O Hf O O O O O Hf O O O Hf O Hf O Hf Hf O Hf O O O O O Hf Hf O Hf Hf O O O Hf O Hf Hf O O Hf O O O Hf O Hf Hf Ta O Ta Rb Rb Rb O O O O O Rb Rb O Rb O", "tags": "0000110001101111111110100001111010101101010011010100110011100000000011001221112122121221222111111121221122212212212212111222111122122112212221111111111111111111", "positions_angstrom": [[4.75, 7.036, 8.415], [2.42, 5.132, 5.669], [0.911, 1.338, 5.934], [9.968, 1.146, 5.165], [8.108, 0.088, 11.492], [7.164, 5.474, 9.058], [4.015, 5.354, 6.047], [6.361, 6.863, 8.625], [9.177, 10.267, 5.598], [10.252, 7.881, 9.68], [5.609, 0.585, 11.713], [8.077, 5.046, 7.768], [3.11, 4.463, 9.969], [4.149, 0.895, 10.808], [5.96, 4.605, 9.666], [0.309, 7.987, 11.227], [4.815, 2.596, 10.754], [10.158, 6.636, 11.872], [4.568, 0.672, 9.175], [2.063, 8.902, 9.114], [1.802, 4.796, 9.128], [4.184, 5.686, 7.656], [3.039, 8.513, 10.349], [8.884, 2.545, 7.88], [4.571, 6.675, 5.258], [6.017, 2.934, 6.022], [1.333, 4.062, 6.262], [6.942, 1.222, 11.136], [1.92, 7.8, 11.382], [8.369, 4.109, 16.498], [3.944, 9.561, 11.053], [9.097, 10.41, 7.238], [8.999, 2.745, 12.616], [2.568, 8.235, 5.278], [2.692, 1.222, 11.301], [8.727, 3.839, 6.906], [10.381, 9.446, 11.766], [7.062, 1.297, 9.511], [7.56, 3.459, 5.817], [9.732, 5.299, 10.985], [10.188, 4.301, 6.269], [9.526, 4.219, 12.19], [1.618, 2.688, 5.428], [0.97, 7.788, 8.63], [1.646, 6.335, 8.658], [9.687, 0.318, 11.221], [4.386, 8.223, 7.354], [10.07, 1.596, 12.19], [6.209, 0.022, 7.274], [9.897, 0.704, 9.67], [0.701, 8.116, 7.096], [10.209, 9.089, 5.077], [0.418, 4.662, 10.07], [4.638, 4.172, 10.622], [6.171, 10.5, 5.644], [0.667, 1.459, 7.534], [8.31, 5.642, 10.257], [4.626, 5.0, 11.974], [4.061, 7.317, 9.837], [5.818, 1.536, 5.182], [7.659, 10.104, 5.068], [1.819, 3.884, 7.784], [4.148, 8.184, 5.732], [5.887, 1.155, 8.383], [1.2, 8.951, 5.792], [4.926, 4.071, 5.629], [9.696, 1.158, 8.124], [5.078, 9.391, 5.142], [8.869, 2.831, 14.224], [7.945, 2.81, 15.595], [1.77, 10.483, 5.804], [5.759, 2.565, 7.592], [4.048, 6.346, 18.092], [4.283, 2.756, 23.418], [0.283, 9.76, 21.83], [6.337, 2.742, 18.012], [8.336, 8.106, 16.49], [5.207, 9.814, 19.726], [6.949, 8.006, 22.315], [7.284, 7.664, 13.663], [4.286, 6.255, 23.417], [3.14, 1.007, 23.84], [9.565, 7.765, 19.464], [5.582, 8.005, 23.788], [6.383, 2.994, 15.213], [0.285, 6.258, 21.83], [5.534, 9.759, 21.832], [1.163, 3.32, 17.897], [0.33, 4.506, 23.785], [8.059, 2.756, 22.026], [8.062, 6.257, 22.025], [4.754, 2.797, 16.412], [6.555, 9.787, 18.077], [4.178, 8.03, 19.986], [4.182, 4.543, 19.817], [5.361, 6.248, 19.666], [7.571, 2.551, 11.883], [0.96, 1.036, 20.01], [8.39, 4.506, 23.838], [0.351, 6.241, 19.753], [5.531, 2.758, 21.831], [3.142, 8.007, 23.839], [9.06, 10.094, 18.706], [4.02, 9.47, 17.835], [0.28, 2.755, 21.827], [9.535, 2.755, 23.414], [3.139, 4.507, 23.842], [7.021, 6.251, 18.326], [5.581, 4.505, 23.787], [9.538, 9.755, 23.418], [1.551, 7.986, 20.203], [9.534, 6.255, 23.415], [0.333, 1.007, 23.787], [7.831, 4.326, 18.47], [1.698, 4.507, 22.314], [2.812, 9.757, 22.028], [7.894, 8.204, 18.489], [5.534, 6.256, 21.83], [6.71, 8.085, 20.161], [5.353, 7.859, 15.864], [1.504, 4.519, 20.195], [8.392, 1.008, 23.842], [4.285, 9.757, 23.416], [6.948, 1.006, 22.316], [6.687, 1.023, 20.113], [0.292, 9.657, 19.604], [2.792, 7.938, 18.491], [6.681, 4.417, 20.163], [2.809, 2.757, 22.029], [2.812, 6.255, 22.028], [5.096, 2.643, 19.775], [5.582, 1.008, 23.789], [1.698, 1.006, 22.313], [2.84, 4.528, 18.153], [3.532, 4.293, 16.209], [8.06, 9.757, 22.034], [1.7, 8.006, 22.314], [4.137, 0.903, 20.037], [8.391, 8.004, 23.841], [0.332, 8.008, 23.786], [6.948, 4.506, 22.314], [9.537, 4.864, 19.288], [7.726, 1.011, 18.282], [0.277, 2.91, 19.569], [6.958, 8.488, 15.217], [1.482, 6.292, 18.081], [4.369, 9.746, 15.97], [6.796, 5.018, 13.321], [10.262, 6.069, 15.732], [3.649, 6.948, 13.539], [1.317, 9.289, 18.013], [2.942, 9.081, 15.164], [8.266, 1.431, 16.378], [8.886, 2.489, 19.002], [6.12, 10.16, 15.02], [2.219, 3.259, 12.601], [1.005, 0.86, 16.135], [3.806, 2.701, 18.192], [6.53, 8.381, 11.113], [3.942, 1.114, 15.839]]}, "run_times": ["melt and quench of 2 cells with the learned potential PET-MAD, 64 runs (160 atoms): 2,483 to 6,581 s each on 4 vCPUs (AMD EPYC, Intel Xeon).", "r²SCAN relaxation, 122 runs (160 atoms): 119 to 1,539 s each on 16 vCPUs (AMD EPYC, Intel Xeon).", "HSE06 single point, 3 runs (160 atoms): 380 to 467 s each on 16 vCPUs (AMD EPYC)."]}